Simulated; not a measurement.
{"formula": "Cu3AsS4", "space_group": "P-43m", "property": "shifts of the vibrations at Γ with pressure", "method": {"name": "harmonic modes at Γ, from force constants by perturbation theory in r²SCAN, in cells with 2% less and more volume, with the shape and atoms relaxed", "program": "The DFT code, with our own scripts for the modes and their slopes", "known_error": "In our only test on a metal, Sb, the slope was nearly twice the measured one, while in 14 insulators without moments, half of 62 measured slopes, all under 10 cm⁻¹ per GPa, were met within 0.4."}, "notes": ["A Grüneisen parameter is −d ln ν/d ln V, and a slope is that times the frequency over the bulk modulus, both at zero pressure and 0 K.", "In our tests, two codes' Grüneisen parameters differed by up to 0.15 for lines above 170 cm⁻¹, and mostly by up to 0.4 for those from 90 to 150, and none under 90 was compared. For a line near 90 cm⁻¹ that pressure softens fast, they were −5.9 and −4.4.", "In our tests on 20 non-magnetic metals in r²SCAN, 1.5 times the k-points along each axis changed the highest line's Grüneisen parameter by 3% or less in 18, and by 10 and 14% in the other two.", "The k-points can move a metal's low modes far: in our tests a denser mesh raised one by half in one metal, and made a large imaginary one real in another.", "The remaining notes are on the crystal's structure and ground state.", "A real form can lie above another if it is made at high pressure or temperature. DFT can also misrank two forms, as r²SCAN puts rutile above anatase, and hcp Co above bcc.", "r²SCAN puts Cu's and Ag's filled d levels too high, so such a compound's gap is typically 0.6 to 1.1 eV too narrow, and can close."], "caution": "Some of these results are doubtful; see the notes after them.", "structure": {"cell": {"a": 5.259}, "sites": [["Cu", "3c", 0, 0.5, 0.5], ["As", "1a", 0, 0, 0], ["S", "4e", 0.2525, 0.2525, 0.2525]], "relaxed_in": "r²SCAN", "starting_structure": "a calculated one from the Materials Project"}, "values": {"highest_mode_slope_cm-1_per_GPa": 6.0, "highest_mode_gruneisen_parameter": 1.52, "least_gruneisen_parameter_of_modes_from_50_cm-1": null, "modes": [{"frequency_cm-1": 80, "symmetry": "T1", "allowed_in": "neither Raman nor infrared", "gruneisen_parameter": -0.5, "slope_cm-1_per_GPa": -0.4, "kinetic_energy_and_motion": "Cu 85%, S 15%"}, {"frequency_cm-1": 96, "symmetry": "T2", "allowed_in": "Raman and infrared", "gruneisen_parameter": -0.6, "slope_cm-1_per_GPa": -0.7, "kinetic_energy_and_motion": "Cu 48%, As 28%, S 24%"}, {"frequency_cm-1": 165, "symmetry": "T2", "allowed_in": "Raman and infrared", "gruneisen_parameter": 2.5, "slope_cm-1_per_GPa": 4.9, "kinetic_energy_and_motion": "Cu 76%"}, {"frequency_cm-1": 244, "symmetry": "T2", "allowed_in": "Raman and infrared", "gruneisen_parameter": 2.85, "slope_cm-1_per_GPa": 8.4, "kinetic_energy_and_motion": "S 74%, Cu 23%; stretches Cu–S"}, {"frequency_cm-1": 270, "symmetry": "A1", "allowed_in": "Raman", "gruneisen_parameter": null, "slope_cm-1_per_GPa": null, "kinetic_energy_and_motion": "S 100%; stretches As–S"}, {"frequency_cm-1": 286, "symmetry": "T2", "allowed_in": "Raman and infrared", "gruneisen_parameter": 1.76, "slope_cm-1_per_GPa": 6.1, "kinetic_energy_and_motion": "S 56%, As 40%; stretches As–S"}, {"frequency_cm-1": 302, "symmetry": "T1", "allowed_in": "neither Raman nor infrared", "gruneisen_parameter": 1.95, "slope_cm-1_per_GPa": 7.1, "kinetic_energy_and_motion": "S 85%, Cu 15%; stretches Cu–S"}, {"frequency_cm-1": 326, "symmetry": "E", "allowed_in": "Raman", "gruneisen_parameter": 1.52, "slope_cm-1_per_GPa": 6.0, "kinetic_energy_and_motion": "S 100%; stretches Cu–S"}], "bulk_modulus_GPa": 82}, "ground_state": {"method": "r²SCAN", "program": "dft", "energy_above_hull_meV_per_atom": 37, "magnetic_order": "none"}, "notes_on_the_results": {"notes": ["In frozen waves, with the same functional and other k-points, the mode nearest to the one at 270 cm⁻¹ lies at 257, so that frequency is doubtful.", "The line at 270 cm⁻¹ moves too unevenly on the two sides to have a single slope. Squeezing and stretching give Grüneisen parameters of 1.03 and 1.89. Any other figure for such a line is the mean of the two sides', and counts as no value.", "If it's really a metal, free electrons largely hide the infrared lines.", "A separate calculation of its harmonic spectrum, by frozen waves, found no imaginary mode at its own wavevectors.", "The remaining notes are on the crystal's structure and ground state.", "Another structure of this formula, one built by analogy with a form of Cu₃SbS₄, in space group I-42m, lies 14 meV per atom below the crystal."]}, "run_times": {"this_property": ["r²SCAN relaxation in a fixed cell, 2 runs (8 atoms, 686 k-points, 3 steps): 26 to 27 s each on 4 vCPUs (AMD EPYC).", "r²SCAN relaxation in a fixed cell (8 atoms, 686 k-points, 2 steps): 9 s on 16 vCPUs (AMD EPYC).", "r²SCAN DFPT Γ-point phonons with their ground state, 3 runs (8 atoms, 686 k-points): 3.6 to 3.8 min each on 16 vCPUs (AMD EPYC), summing to 11 min.", "Together these used 3.0 vCPU-hours."]}}